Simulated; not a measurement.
{"formula": "Cs2ThI8", "space_group": "C2/m", "property": "orbital make-up of the electronic states", "method": {"name": "r²SCAN+rVV10, with Löwdin's projections of the states", "program": "our DFT code", "known_error": "In our tests on 61 crystals, our DFT code and VASP agreed within 0.05 eV on a centre and 1 point on a share nine times in ten, but another choice of orbitals often changes a share by 10 to 60% of itself, and typically moves a centre by 0.1 eV, or by 0.3 for an early metal's d and 0.7 for a metal's p."}, "notes": ["Our DFT code projects the states on free atoms' orbitals, made orthogonal by Löwdin's method, and our own script averages over energy, so counts and shares are approximate.", "A shell's centre is the mean energy of the middle 80% of its filled states, over all its element's atoms, and its marks are the means around their 10% and 90% points. Its count includes its share of the bonds, so a formally empty shell has one too.", "Energies are from the valence-band top, and states are counted down to −12 eV, or −17 for Cs 5p, Th 6d and I 5p. A shell may have gaps between its marks, so its centre is a mean and needn't be a level. Weight in a distant band can pull a mark far out, and the centre too.", "The shares of the highest filled and the lowest empty state are means over any states that are degenerate with them. Those within 0.3 eV can differ, since a flatter band nearby can outweigh that state.", "In reality the 5f states of Th are much changed by spin–orbit coupling and by correlation, which are left out, so their figures are only a rough guide.", "The rest of the states lies in shells that aren't named, such as most elements' outer s, or in no orbital, as between the atoms. Most metals' empty p shells aren't projected on, so their neighbours' counts and shares take in part of that weight.", "The empty d shell of Cs isn't projected on, so the other atoms' shares take in part of that weight.", "The d shell of Th is wide enough to take in part of the neighbours' states, so its weight in the filled states can be too high.", "The f shell of Th is empty in the free atom, so its count is mixed in from other states, and its weight in the filled states depends much on the projection.", "r²SCAN puts the empty f levels of Th too low, so their share of the lowest empty states can be too high.", "These states are calculated without spin–orbit coupling, which would split Cs 5p, I 5p, Th 5f and Th 6d.", "The remaining notes are on the crystal's structure and ground state.", "The gap of a halide in r²SCAN+rVV10 is typically 25 to 35% too narrow, by our tests."], "caution": "The crystal's structure or ground state is in some doubt; see the notes after the results.", "values": {"filled_shells": {"Cs 5p": {"electrons_per_atom": 6.0, "centre_eV": -7.86, "lower_mark_eV": -8.0, "upper_mark_eV": -7.8}, "Th 6d": {"electrons_per_atom": 2.3, "centre_eV": null, "lower_mark_eV": null, "upper_mark_eV": -1.5}, "Th 5f": {"electrons_per_atom": 0.6, "centre_eV": -1.13, "lower_mark_eV": -2.9, "upper_mark_eV": -0.6}, "I 5p": {"electrons_per_atom": 5.3, "centre_eV": -1.55, "lower_mark_eV": -3.0, "upper_mark_eV": -0.6}}, "shares_within_0.3_eV_of_the_valence_band_top_percent": {"I 5p": 96, "Th 5f": 1, "Th 6d": 1, "the rest": 1}, "shares_within_0.3_eV_of_the_conduction_band_bottom_percent": {"I 5p": 86, "Th 6d": 5, "Th 5f": 3, "the rest": 6}, "shares_of_the_highest_filled_state_percent": {"I 5p": 96, "Th 5f": 3, "the rest": 1}, "shares_of_the_lowest_empty_state_percent": {"I 5p": 85, "Th 6d": 8, "the rest": 7}}, "structure": {"cell": {"a": 10.837, "b": 11.09, "c": 9.588, "beta": 106.13}, "sites": [["Cs", "4i", 0.2091, 0, 0.6022], ["Th", "2a", 0, 0, 0], ["I", "4i", 0.2863, 0, 1.005], ["I", "4i", 0.4274, 0, 0.3551], ["I", "8j", 0.0557, 0.1886, 0.2449]], "relaxed_in": "r²SCAN+rVV10", "starting_structure": "a calculated one from the Alexandria database"}, "ground_state": {"method": "r²SCAN+rVV10", "program": "our DFT code", "energy_above_hull_meV_per_atom": 67, "magnetic_order": "none"}, "notes_on_the_results": {"notes": ["Part of Th 6d lies far down, among the s bands, which pull its lower mark down to −11.0 eV, and can pull its centre too, which comes out at −2.95 eV, so neither is given as a value.", "The highest energy at which Cs 5p holds most of the states is −7.76 eV, and the next band begins 3.50 eV above that.", "The remaining notes are on the crystal's structure and ground state.", "The crystal's relaxation moved far from the starting structure."]}, "run_times": {"this_property": ["Our DFT code, r²SCAN+rVV10 single point with density of states (11 atoms, 48 k-points, 384-point k-mesh for the density of states): 89 s on 16 vCPUs (Intel Xeon)."]}}